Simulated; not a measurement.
{"material": "amorphous Si₀.₇Ge₀.₃O₂ on GaN", "family": "amorphous insulators on GaN and silicon carbide", "design": {"channel": "GaN", "host": "Si", "guest": "Ge", "share": 0.3, "nitrogen": 0}, "what": "one cell of amorphous Si₀.₇Ge₀.₃O₂", "formula": "Ge12O80Si28", "method": "Quenched from the melt with the learned potential PET-MAD, which also gave the vibrations, and relaxed with its cell in r²SCAN (our DFT code). The gap with vibrations is from one snapshot, so its difference from the gap at rest is noisy. A gap is at Γ. It passes over one filled level for every 20 anions, and up to as many empty ones that are spread over fewer than ten atoms. The optical permittivity is from r²SCAN in VASP.", "check_against_measurements": {"summary": "Barriers for holes were compared with 18 photoemission values from three groups, mostly of simple oxides on GaN. A change of insulator within one group's values was 0.63 eV off, against 1.03 eV for predicting no change, but among the metal oxides alone it was hardly better than predicting no change. Barriers for electrons failed the same check (1.6 eV off, no better than no change), and oxynitrides, the interface's own dipole and the other properties are unchecked.", "properties": {"barrier for holes": {"bar": "missed, with an error in a change of 0.63 eV, where 0.5 was allowed and predicting no change gives 1.03", "least_change_taken_as_resolved": "0.65 eV"}}, "failed": {"barrier for electrons": "an error in a change of 1.63 eV, against a bar of 0.50 and 1.60 for predicting no change"}}, "known_limit": "Against 12 measured cases on GaN and SiC, ten of this method's conduction edges were within about 0.8 eV, as often high as low. MgO's was about 3 eV too low, and that of an oxide of Al and Ti 1.5 eV too high. So a change in the barrier for electrons between insulators was no better than predicting none.", "caveats": ["By our own rule, a cell is partly crystallised if its cations' strongest Bragg peak is over half a perfect crystal's. Glassy ones have 0.15 to 0.4 of it, and some lie between.", "The hybrid's gaps of these glasses can miss those of real films by about 2 eV either way. Silica's is 9.9 eV against a measured 8.9 (Afanas'ev and Stesmans, 2000), and MgO's barriers on GaN are 2.3 eV for holes and 0.1 for electrons, against a measured 1.2 and 2.8 (Supardan and colleagues, 2019)."], "quench_ps": 13.8, "partly_crystallised": false, "density_g_cm3": 2.795, "optical_permittivity_zz": 2.335, "gap_ev": {"r2scan": 4.986, "hse06": 6.218, "dielectric_dependent_pbe0": 8.931, "dielectric_dependent_pbe0_with_vibrations": 7.85}, "cations": {"Ge": {"anions_around": 4.083, "median_bond_angstrom": 1.746}, "Si": {"anions_around": 4.0, "median_bond_angstrom": 1.623}}, "largest_force_left_ev_angstrom": 0.027, "structure_from_learned_potential": {"lattice_angstrom": [[12.013, 0.0, 0.0], [0.0, 12.013, 0.0], [0.0, 0.0, 12.013]], "sites_fractional": [["O", 0.6281, 0.3128, 0.7041], ["O", 0.679, 0.6714, 0.0054], ["O", 0.5665, 0.0881, 0.0924], ["O", 0.2762, 0.9451, 0.6201], ["O", 0.0008, 0.5276, 0.2342], ["O", 0.9001, 0.4901, 0.4287], ["O", 0.1692, 0.9923, 0.1423], ["Si", 0.0132, 0.8173, 0.3851], ["O", 0.4566, 0.685, 0.9538], ["O", 0.7503, 0.2275, 0.886], ["O", 0.7162, 0.8432, 0.394], ["O", 0.9521, 0.1082, 0.8729], ["O", 0.3313, 0.3814, 0.6925], ["O", 0.3239, 0.7397, 0.2704], ["Si", 0.3345, 0.7281, 0.6824], ["O", 0.6447, 0.9176, 0.7146], ["Si", 0.5003, 0.9887, 0.4327], ["Si", 0.3334, 0.0644, 0.5922], ["O", 0.0806, 0.4776, 0.0354], ["O", 0.1086, 0.2852, 0.6696], ["O", 0.0806, 0.9724, 0.7341], ["Si", 0.4405, 0.4637, 0.1934], ["Si", 0.4859, 0.0034, 0.0249], ["Ge", 0.6297, 0.4336, 0.622], ["Si", 0.8019, 0.6264, 0.9712], ["O", 0.3338, 0.6018, 0.7262], ["Si", 0.1091, 0.2053, 0.5613], ["O", 0.7874, 0.0533, 0.0052], ["O", 0.758, 0.1858, 0.1945], ["Ge", 0.9153, 0.0263, 0.4943], ["Ge", 0.2188, 0.3178, 0.7602], ["Si", 0.9868, 0.7558, 0.8912], ["O", 0.1903, 0.2862, 0.2252], ["O", 0.1359, 0.2706, 0.4443], ["O", 0.2681, 0.9896, 0.8373], ["O", 0.1622, 0.417, 0.8465], ["Ge", 0.7051, 0.0696, 0.1238], ["O", 0.842, 0.0385, 0.3675], ["O", 0.6429, 0.7422, 0.5814], ["O", 0.0796, 0.0831, 0.3459], ["Si", 0.8897, 0.2108, 0.1695], ["O", 0.928, 0.7119, 0.3756], ["Ge", 0.5611, 0.7515, 0.0287], ["O", 0.1462, 0.6587, 0.1794], ["O", 0.0019, 0.8891, 0.9132], ["Ge", 0.8383, 0.4732, 0.7599], ["O", 0.4539, 0.9189, 0.3275], ["O", 0.97, 0.522, 0.7262], ["O", 0.2934, 0.0963, 0.2917], ["Si", 0.8725, 0.619, 0.4543], ["Si", 0.194, 0.4568, 0.9712], ["O", 0.3848, 0.9671, 0.1102], ["Ge", 0.9043, 0.4405, 0.2867], ["Ge", 0.6596, 0.4826, 0.3575], ["O", 0.7148, 0.9558, 0.2134], ["O", 0.4034, 0.1012, 0.702], ["O", 0.9876, 0.9022, 0.4865], ["O", 0.5029, 0.4995, 0.6353], ["Si", 0.3493, 0.0969, 0.8274], ["O", 0.2729, 0.2076, 0.8389], ["O", 0.2835, 0.5585, 0.9695], ["Si", 0.4052, 0.4885, 0.7283], ["Si", 0.1922, 0.6769, 0.4882], ["O", 0.3262, 0.5285, 0.2178], ["O", 0.7362, 0.5215, 0.6651], ["O", 0.9916, 0.1344, 0.5562], ["O", 0.7944, 0.9821, 0.5637], ["Si", 0.2934, 0.2856, 0.1357], ["Ge", 0.0509, 0.0059, 0.2248], ["O", 0.8432, 0.3301, 0.7274], ["O", 0.0184, 0.7316, 0.7591], ["O", 0.758, 0.4491, 0.2595], ["O", 0.733, 0.1252, 0.7025], ["O", 0.0572, 0.6919, 0.9835], ["Si", 0.8505, 0.1601, 0.9484], ["O", 0.5338, 0.7096, 0.3918], ["O", 0.5345, 0.492, 0.2881], ["Ge", 0.4595, 0.78, 0.2856], ["O", 0.7298, 0.6227, 0.4207], ["Si", 0.2462, 0.6275, 0.2616], ["O", 0.7949, 0.5125, 0.8933], ["O", 0.6189, 0.0423, 0.3959], ["Si", 0.9755, 0.9837, 0.8218], ["O", 0.1361, 0.7783, 0.4193], ["O", 0.9558, 0.0925, 0.162], ["O", 0.5552, 0.8919, 0.9885], ["O", 0.2177, 0.5885, 0.3901], ["O", 0.4583, 0.7838, 0.7023], ["Si", 0.7248, 0.9717, 0.3472], ["O", 0.8577, 0.9507, 0.7649], ["O", 0.4547, 0.4814, 0.8543], ["Si", 0.6517, 0.7386, 0.4475], ["O", 0.4462, 0.0747, 0.9171], ["Si", 0.0009, 0.6381, 0.6647], ["O", 0.4113, 0.076, 0.4831], ["O", 0.4078, 0.3324, 0.1929], ["O", 0.2241, 0.1375, 0.5729], ["O", 0.8982, 0.2489, 0.0393], ["O", 0.5189, 0.9064, 0.5362], ["O", 0.0038, 0.8756, 0.2636], ["O", 0.8783, 0.6037, 0.0796], ["Si", 0.2081, 0.9229, 0.7369], ["Si", 0.7551, 0.9933, 0.691], ["Si", 0.4182, 0.5556, 0.9625], ["Ge", 0.1817, 0.1887, 0.3322], ["O", 0.2634, 0.358, 0.0298], ["Ge", 0.0299, 0.5984, 0.1012], ["O", 0.8555, 0.7239, 0.8952], ["O", 0.8955, 0.6606, 0.5793], ["O", 0.2364, 0.7916, 0.7516], ["O", 0.304, 0.7204, 0.5502], ["O", 0.4807, 0.5011, 0.0703], ["O", 0.3084, 0.1609, 0.0886], ["Si", 0.7373, 0.2484, 0.754], ["Si", 0.5649, 0.8373, 0.6406], ["O", 0.9348, 0.2996, 0.2603], ["O", 0.6466, 0.4053, 0.4779], ["Si", 0.2903, 0.0492, 0.1621], ["O", 0.1084, 0.6278, 0.5832], ["O", 0.5435, 0.7482, 0.173]]}, "structure_after_r2scan": {"lattice_angstrom": [[11.758, -0.068, -0.099], [-0.068, 12.222, -0.303], [-0.099, -0.303, 12.155]], "sites_fractional": [["O", 0.6375, 0.3164, 0.7097], ["O", 0.6679, 0.6743, 0.9904], ["O", 0.5679, 0.0861, 0.0923], ["O", 0.2719, 0.942, 0.6143], ["O", 0.9875, 0.5156, 0.217], ["O", 0.9082, 0.4956, 0.4266], ["O", 0.1678, 0.9837, 0.1428], ["Si", 0.0191, 0.818, 0.3891], ["O", 0.439, 0.6867, 0.9654], ["O", 0.7611, 0.2289, 0.8905], ["O", 0.7181, 0.8402, 0.3844], ["O", 0.9599, 0.1063, 0.8812], ["O", 0.3336, 0.3888, 0.6913], ["O", 0.324, 0.7248, 0.262], ["Si", 0.34, 0.7288, 0.6835], ["O", 0.6407, 0.931, 0.7081], ["Si", 0.4933, 0.9823, 0.4295], ["Si", 0.333, 0.0584, 0.5919], ["O", 0.0561, 0.4864, 0.0142], ["O", 0.1111, 0.2907, 0.665], ["O", 0.0757, 0.9658, 0.7329], ["Si", 0.4319, 0.4585, 0.1921], ["Si", 0.4871, 0.0042, 0.0164], ["Ge", 0.6346, 0.4319, 0.6281], ["Si", 0.7973, 0.6368, 0.9673], ["O", 0.3385, 0.6087, 0.7318], ["Si", 0.1149, 0.2053, 0.5599], ["O", 0.788, 0.0551, 0.0052], ["O", 0.7604, 0.1815, 0.2022], ["Ge", 0.9161, 0.026, 0.4955], ["Ge", 0.2251, 0.3194, 0.7568], ["Si", 0.9878, 0.7603, 0.8955], ["O", 0.1849, 0.279, 0.2285], ["O", 0.1572, 0.2634, 0.4487], ["O", 0.267, 0.0009, 0.8286], ["O", 0.161, 0.4128, 0.8441], ["Ge", 0.7085, 0.0666, 0.1254], ["O", 0.8417, 0.0332, 0.3699], ["O", 0.6473, 0.7525, 0.5723], ["O", 0.0943, 0.0764, 0.3501], ["Si", 0.8952, 0.2052, 0.1811], ["O", 0.932, 0.7127, 0.3817], ["Ge", 0.5546, 0.7573, 0.0254], ["O", 0.1349, 0.6525, 0.1836], ["O", 0.0045, 0.8929, 0.9155], ["Ge", 0.8504, 0.4757, 0.7625], ["O", 0.4416, 0.9114, 0.3246], ["O", 0.9804, 0.5262, 0.7221], ["O", 0.3065, 0.1022, 0.2784], ["Si", 0.8762, 0.6213, 0.4557], ["Si", 0.178, 0.4531, 0.9711], ["O", 0.3822, 0.971, 0.0951], ["Ge", 0.9026, 0.436, 0.2883], ["Ge", 0.6532, 0.4776, 0.363], ["O", 0.7156, 0.9541, 0.2084], ["O", 0.4127, 0.0935, 0.6985], ["O", 0.9944, 0.9078, 0.4874], ["O", 0.512, 0.5042, 0.6516], ["Si", 0.3569, 0.1014, 0.8215], ["O", 0.2898, 0.2167, 0.8313], ["O", 0.2732, 0.5502, 0.9825], ["Si", 0.4071, 0.4953, 0.7355], ["Si", 0.1948, 0.6777, 0.4891], ["O", 0.3114, 0.5134, 0.2198], ["O", 0.7494, 0.5163, 0.664], ["O", 0.9919, 0.1404, 0.5493], ["O", 0.7979, 0.982, 0.5664], ["Si", 0.2779, 0.2811, 0.1294], ["Ge", 0.0535, 0.9984, 0.2306], ["O", 0.8566, 0.3331, 0.74], ["O", 0.021, 0.7328, 0.7652], ["O", 0.7516, 0.4363, 0.2678], ["O", 0.7428, 0.1319, 0.7027], ["O", 0.0534, 0.6995, 0.9897], ["Si", 0.8564, 0.1589, 0.9553], ["O", 0.535, 0.7076, 0.3816], ["O", 0.5249, 0.4841, 0.2924], ["Ge", 0.4586, 0.7755, 0.2794], ["O", 0.731, 0.6221, 0.42], ["Si", 0.2385, 0.6185, 0.261], ["O", 0.8014, 0.5207, 0.8916], ["O", 0.615, 0.0324, 0.394], ["Si", 0.9765, 0.9822, 0.8261], ["O", 0.1439, 0.7807, 0.4261], ["O", 0.9575, 0.0866, 0.1745], ["O", 0.5529, 0.8913, 0.9799], ["O", 0.211, 0.5889, 0.3884], ["O", 0.4653, 0.7876, 0.7009], ["Si", 0.7233, 0.966, 0.3419], ["O", 0.8535, 0.9542, 0.7699], ["O", 0.4486, 0.486, 0.8629], ["Si", 0.6549, 0.7396, 0.44], ["O", 0.453, 0.0768, 0.9127], ["Si", 0.0043, 0.6417, 0.6662], ["O", 0.4036, 0.0699, 0.4801], ["O", 0.4016, 0.3287, 0.1752], ["O", 0.2239, 0.1341, 0.5888], ["O", 0.9068, 0.2413, 0.0543], ["O", 0.5107, 0.9034, 0.5305], ["O", 0.0085, 0.8707, 0.269], ["O", 0.8669, 0.6243, 0.0817], ["Si", 0.2077, 0.9243, 0.7313], ["Si", 0.7569, 0.0006, 0.6911], ["Si", 0.4094, 0.5573, 0.9725], ["Ge", 0.1919, 0.1846, 0.3308], ["O", 0.2294, 0.3524, 0.035], ["Ge", 0.0177, 0.6015, 0.0973], ["O", 0.8524, 0.7314, 0.8956], ["O", 0.8962, 0.6629, 0.5821], ["O", 0.2413, 0.7978, 0.7481], ["O", 0.3128, 0.7137, 0.5516], ["O", 0.4751, 0.5083, 0.0786], ["O", 0.2894, 0.1575, 0.0768], ["Si", 0.748, 0.2529, 0.7608], ["Si", 0.5654, 0.8436, 0.6333], ["O", 0.9384, 0.2964, 0.2741], ["O", 0.6393, 0.4079, 0.4824], ["Si", 0.288, 0.0504, 0.1508], ["O", 0.1115, 0.6346, 0.5838], ["O", 0.5483, 0.7616, 0.1687]]}, "run_times": ["r²SCAN and HSE06 on the channel's crystal in our DFT code (4 atoms): 11 s on 16 vCPUs (Intel Xeon).", "melt, quench and vibrations of the glass with PET-MAD, 6 runs (120 atoms): 1,180 to 2,224 s each on 4 vCPUs (AMD EPYC, Intel Xeon).", "r²SCAN relaxation of the glass in our DFT code, 6 runs (120 atoms): 95 to 246 s each on 16 vCPUs (AMD EPYC, Intel Xeon).", "levels of the glass in our DFT code, once with HSE06 and twice with dielectric-dependent PBE0, 6 runs (120 atoms): 286 to 622 s each on 16 vCPUs (AMD EPYC).", "melt and quench of the insulator on the channel with PET-MAD, 10 runs (297 atoms): 707 to 2,420 s each on 16 vCPUs (AMD EPYC, Intel Xeon).", "r²SCAN relaxation of the stack in our DFT code, 10 runs (387 atoms): 380 to 1,516 s each on 16 vCPUs (AMD EPYC, Intel Xeon)."]}